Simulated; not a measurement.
{"formula": "YAu4", "space_group": "I4/m", "property": "optical response and colour of a metal", "method": {"name": "r²SCAN", "program": "dft", "known_error": "In our tests on 21 metals, its reflectance near 633 nm missed the measured one by 4 percentage points in the median, but by 19 to 28 in copper, TiN and AuAl₂, and in an earlier test by 38 in VN."}, "notes": ["The spectrum is that of independent particles, without local fields or spin–orbit coupling. The free electrons' damping isn't calculated, but taken as 0.1 eV. The transitions between bands are smeared by 0.1 eV, and their lifetimes, which would smooth peaks and dips, are left out.", "A reflectance is a flat surface's at normal incidence, and the colour is that of its mirror reflection in daylight. They and ε are means over polarisations. The film is free-standing and has that mean ε, and the sunlight is AM1.5G. The sphere is far smaller than the wavelength, and a value for a range is a mean over photon energy.", "r²SCAN puts the filled d bands of Au too high, so any transitions from them begin too low, in a true metal by some tenths of an eV.", "The lowest plasmon is taken as the first energy at which ε₁ rises through zero with an ε₂ under 2, or under 5 if that zero is sharp. The strongest peak of energy loss can lie far higher. Over 8 eV ε₁ often grazes zero, so the plasmon can be many eV wide, and another zero could have counted. Its energy hasn't been tested against measurement."], "values": {"unscreened_plasma_energy_of_free_electrons_eV": 4.94, "polarisation_of_plasmon_and_onset": "none, as they are those of the mean ε", "lowest_plasmon_eV": 11.23, "interband_onset_eV": null, "reflectance_percent": {"450 nm": 54, "550 nm": 59, "633 nm": 59, "650 nm": 60}, "permittivity_at_633_nm": {"ε1": -6.4, "ε2": 19}, "interband_ε2": {"0.5 eV": 14, "0.75 eV": 22, "1 eV": 38, "1.25 eV": 34, "1.5 eV": 29, "2 eV": 18, "3 eV": 10, "5 eV": 7.3}, "plasmonic_quality_−ε1/ε2_at_633_nm": 0.34, "colour_CIELAB": {"L*": 81, "a*": -3, "b*": 4, "C*": 5}, "sunlight_absorbed_by_an_opaque_piece_percent": 40, "daylight_through_a_10_nm_film_percent": 24, "width_of_hyperbolic_range_eV": 0.0, "absorption_of_a_small_sphere_in_water_um2_per_um3": {"400 to 700 nm": 18, "700 to 1350 nm": 4.5}, "mean_interband_ε2_from_800_to_2500_nm": 29}, "structure": {"cell": {"a": 6.742, "c": 4.212}, "sites": [["Y", "2a", 0, 0, 0], ["Au", "8h", 0.1981, 0.4025, 0]], "relaxed_in": "r²SCAN", "starting_structure": "a calculated one from the Open Quantum Materials Database"}, "ground_state": {"method": "r²SCAN", "program": "dft", "energy_above_hull_meV_per_atom": 0, "magnetic_order": "none"}, "notes_on_the_results": {"notes": ["The free electrons' plasma energy is 4.94 eV (5.0 across c and 4.9 along c). The mean ε₁ first rises through zero at 0.81 eV, but with an ε₂ of 27 that is too damped to count as a plasmon. The lowest zero that is sharp, or has little loss, is the plasmon at 11.23 eV.", "Up to 8 eV, the mean ε₂ of the transitions between bands has local peaks of 41 at 1.1 eV, 8.6 at 4.4 eV and 7.7 at 6.1 eV. It is already over 1 at 0.3 eV, the lowest energy that is looked at, so no onset is given. A clear window, in which it stays under 1 just above the plasmon, is looked for only where the plasmon lies under 5 eV.", "At 633 nm, by axis, ε is −0.99 + 17i across c and −17 + 22i along c. Depending on the polarisation, it reflects 52% across c and 72% along c, a contrast of 20 points.", "Between 0.5 and 5 eV, a small sphere of it in water absorbs with its most prominent peak at 3.68 eV, where its cross-section for each volume is 48 μm² per μm³ and ε is −0.36 + 6.4i for the polarisation that absorbs most. By 5 eV that cross-section has risen further, to 64. The sphere's plasmon needs ε₁ near −3.5 and a small ε₂.", "From 5.21 eV to 6.17 eV, ε₁ is negative for one polarisation and positive for another, and that is the widest of several such stretches. But to count as hyperbolic it has to be larger in size than ε₂ in both, and no such range is 0.05 eV wide. Within that stretch it comes nearest at 6.10 eV, where ε is −0.63 + 6.9i across c and 0.94 + 9.2i along c."]}, "run_times": {"this_property": ["r²SCAN single point with independent-particle optics (5 atoms, 640 k-points, 320-point k-mesh for the optics, 79 bands, k·p interpolation between the k-points): 38 s on 4 vCPUs (AMD EPYC)."]}}